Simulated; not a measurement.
{"formula": "UO2(H3PO2)(H2PO2)2", "space_group": "P2_12_12_1", "property": "effective masses", "method": {"name": "r²SCAN without spin–orbit coupling or phonons, as the bare bands' conductivity masses, averaged over each edge's carriers at 300 K", "program": "The DFT code and BoltzTraP2 26.3.1"}, "notes": ["A carrier's mass is the harmonic mean over directions.", "The distance to the next band is the least at one k-point, among the states within 0.1 eV of the edge.", "Values are capped at 50 mₑ. A heavier mass is only rough, and the interpolation's noise can make it far too light.", "In reality an actinide's 5f bands are much changed by spin–orbit coupling and by correlation, which are left out, so the figures for any edge that is made of them are only a rough guide.", "The remaining notes are on the crystal's structure and ground state.", "Where empty 5f levels set the gap, that in r²SCAN can be far narrower than a hybrid functional's, and we haven't tested it against measurement.", "With spin–orbit coupling a gap in r²SCAN is usually too narrow, so it needn't be nearer the real one than the gap without."], "caution": "Some of these results are doubtful; see the notes after them.", "values": {"electron_mass_mₑ": "over 50", "electron_masses_by_direction_mₑ": {"along a": "over 50", "along b": "over 50", "along c": "over 50"}, "electron_density_of_states_mass_mₑ": "over 50", "conduction_bottom_at": "Γ", "distance_to_the_next_conduction_band_eV": 0.0, "hole_mass_mₑ": 6.0, "hole_masses_by_direction_mₑ": {"along b": 2.8, "along a": 11, "along c": 18}, "hole_density_of_states_mass_mₑ": 6.8, "effective_density_of_valence_states_at_300_K_per_cm3": 4.4e+20, "valence_top_at": "Γ", "distance_to_the_next_valence_band_eV": 0.0}, "structure": {"cell": {"a": 7.157, "b": 7.18, "c": 17.612}, "sites": [["U", "4a", 0.1936, 0.0243, 0.3772], ["H", "4a", -0.0001, 0.574, 0.3982], ["H", "4a", 0.0887, 0.9332, 0.5582], ["H", "4a", 0.1027, 0.6791, 0.7019], ["H", "4a", 0.2155, 0.2763, 0.5631], ["H", "4a", 0.2266, 0.4936, 0.2818], ["H", "4a", 0.2238, 0.8062, 0.1844], ["H", "4a", 0.2341, 0.5439, 0.4814], ["P", "4a", 0.0532, 0.616, 0.4729], ["P", "4a", 0.1394, 0.1933, 0.6279], ["P", "4a", 0.2143, 0.3539, 0.2261], ["O", "4a", 0.0327, 0.7931, 0.845], ["O", "4a", 0.0649, 0.8287, 0.4789], ["O", "4a", 0.0761, 0.0227, 0.9713], ["O", "4a", 0.1132, 0.9819, 0.6108], ["O", "4a", 0.1072, 0.4331, 0.1587], ["O", "4a", 0.1011, 0.2189, 0.4281], ["O", "4a", 0.1338, 0.1778, 0.2614], ["O", "4a", 0.22, 0.1762, 0.8294]], "relaxed_in": "r²SCAN", "starting_structure": "a calculated one from the Materials Project"}, "ground_state": {"method": "r²SCAN", "program": "dft", "energy_above_hull_meV_per_atom": 109, "magnetic_order": "none"}, "notes_on_the_results": {"notes": ["Electrons, whose edge lies at Γ: 940 mₑ along a, 1900 along b and 5500 along c, with a harmonic mean of 1700. Their density-of-states mass, with all bands and valleys, is 50 mₑ. Two bands meet at the edge, to within 5 meV.", "The remaining notes are on the crystal's structure and ground state.", "The ground state's band edges weren't searched for again with spin–orbit coupling, so its gap with that may be too wide."], "on_the_method": {"known_error": "We have no test on bands as narrow as its electrons' and holes', whose masses depend strongly on the functional, and whose real carriers often hop as small polarons."}}, "run_times": {"this_property": ["r²SCAN single point with band energies, 6 runs (76 atoms, 12 k-points): from 22 s (bands at 26 k-points) to 5.9 min (bands at 320 k-points) on 16 vCPUs, summing to 15 min.", "BoltzTraP2, band interpolation and Boltzmann transport (76 atoms, 26 bands, 116 irreducible k-points): 6 s on 4 vCPUs (AMD EPYC).", "Together these used 4.0 vCPU-hours."]}}